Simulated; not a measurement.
{"formula": "Y2MgIr3Si4", "space_group": "P-4m2", "property": "relaxed structure and formation energy", "method": {"name": "r²SCAN", "program": "dft", "known_error": "On alloys and other crystals with few anions or none in our tests, it missed measured formation enthalpies by 0.05 eV per atom and volumes by 1.5% on average. Its competing phases and elements may have used any of our builds. Put on one zero, their energies agreed within 0.13 meV per atom in nine of ten, but about one magnetic run in fifty ended in another state."}, "notes": ["A learned potential took the relaxation's first steps, and DFT finished it. No distortion of lower symmetry was looked for, except any that an order of spins or orbitals brings, so the crystal may be unstable against one.", "The values with spin–orbit coupling rest on a further run, with no atom moved. All the others leave it out.", "The hull is built from a list of measured and predicted phases of these elements, in the same method. Most of those were relaxed by a learned potential and then loosely by DFT, which in a few left the potential's cell as it was.", "In our tests the cohesive energies of 22 transition metals missed by 0.4 eV per atom on average, and a compound carries its elements' errors in proportion.", "The states at the Fermi level are averaged over about 0.1 eV.", "A label such as Ir1 counts that element's sites, in the structure's order.", "The formation energy is relative to hcp Y (ferromagnetic in r²SCAN, unlike the real metal; the moments lower that metal by about 40 meV per Y atom), hcp Mg, fcc Ir and diamond Si.", "Our list of phases has no other structure of this formula, so none was compared."], "structure": {"cell": {"a": 4.109, "c": 10.194}, "sites": [["Y", "2g", 0, 0.5, 0.2603], ["Mg", "1a", 0, 0, 0], ["Ir", "1b", 0.5, 0.5, 0], ["Ir", "2g", 0, 0.5, 0.6221], ["Si", "1c", 0.5, 0.5, 0.5], ["Si", "1d", 0, 0, 0.5], ["Si", "2g", 0, 0.5, 0.8529]], "relaxed_in": "r²SCAN", "before_relaxation": {"source": "a calculated one from the Alexandria database", "space_group": "P-4m2", "cell": {"a": 4.132, "c": 10.246}, "sites": [["Y", "2g", 0, 0.5, 0.2616], ["Mg", "1a", 0, 0, 0], ["Ir", "1b", 0.5, 0.5, 0], ["Ir", "2g", 0, 0.5, 0.6221], ["Si", "1c", 0.5, 0.5, 0.5], ["Si", "1d", 0, 0, 0.5], ["Si", "2g", 0, 0.5, 0.8531]]}}, "values": {"formation_energy_eV_per_atom": -0.945, "energy_above_hull_meV_per_atom": 72, "cohesive_energy_eV_per_atom": 5.94, "band_gap_eV": 0.0, "states_at_fermi_level_per_eV_per_atom": 0.41, "unenhanced_sommerfeld_coefficient_mJ_per_K2_per_mol_of_atoms": 0.97, "density_g_per_cm3": 8.6, "volume_Å3_per_atom": 17.21, "magnetic_order": "none", "formation_energy_with_spin_orbit_eV_per_atom": -0.94, "band_gap_with_spin_orbit_eV": 0.0, "states_at_fermi_level_with_spin_orbit_per_eV_per_atom": 0.41, "dimensions_of_bonding": 3, "is_polar": false, "nearest_neighbours_Å": {"Ir–Si": 2.35, "Mg–Si": 2.54, "Y–Si": 3.13}, "neighbours": {"Y": "8 Si (4 at 3.13 and 4 at 3.19 Å), 6 Ir (4 at 3.14 and 2 at 3.36 Å) and 2 Mg at 3.36 Å", "Mg": "4 Si at 2.54 Å, 4 Ir at 2.91 Å and 4 Y at 3.36 Å", "Ir1": "4 Si at 2.54 Å, 4 Mg at 2.91 Å and 4 Y at 3.36 Å", "Ir2": "5 Si (1 at 2.35 and 4 at 2.40 Å) and 4 Y at 3.14 Å", "Si1 and Si2": "4 Ir at 2.40 Å, 4 Si at 2.91 Å and 4 Y at 3.19 Å", "Si3": "3 Ir (1 at 2.35 and 2 at 2.54 Å), 2 Mg at 2.54 Å and 4 Y at 3.13 Å"}, "shortest_distances_of_other_pairs_Å": {"Ir–Ir": 3.83}, "lowest_mixture_of_other_formulas": [{"formula": "YIr2Si2", "space_group": "I4/mmm", "share_of_atoms": 0.5, "formation_energy_eV_per_atom": -1.175, "structure_is_from": "the Materials Project"}, {"formula": "Y2IrSi3", "space_group": "P6_3/mmc", "share_of_atoms": 0.3, "formation_energy_eV_per_atom": -1.006, "structure_is_by_analogy": true}, {"formula": "Mg2IrSi", "space_group": "P6_3/mmc", "share_of_atoms": 0.2, "formation_energy_eV_per_atom": -0.642, "structure_is_from": "OQMD"}], "energy_above_that_mixture_meV_per_atom": 72}, "notes_on_the_results": {"notes": ["No lower state came from starting with parallel or opposed spins."]}, "run_times": {"relaxation_and_ground_state": ["The learned potential PET-MAD, first guess at the structure, which DFT may not use (10 atoms): 14 s on 4 vCPUs (AMD EPYC).", "r²SCAN single point, 10 runs: from 10 s (10 atoms, 196 k-points, light settings) to 43 s (20 atoms, 98 k-points, spin-polarised, light settings) on 4 vCPUs (AMD EPYC), summing to 3.3 min.", "r²SCAN single point (20 atoms, 128 k-points, spin-polarised, light settings): 22 s on 16 vCPUs (AMD EPYC).", "r²SCAN relaxation (10 atoms, 256 k-points, 5 steps): 10 s on 16 vCPUs (AMD EPYC).", "r²SCAN single point with band energies (10 atoms, 256 k-points, bands at 148 k-points): 12 s on 16 vCPUs (AMD EPYC).", "r²SCAN single point with density of states (10 atoms, 147 k-points, 1,176-point k-mesh for the density of states): 17 s on 4 vCPUs (AMD EPYC).", "r²SCAN+SOC single point with density of states (10 atoms, 147 k-points, 1,176-point k-mesh for the density of states): 23 s on 16 vCPUs (AMD EPYC).", "Together these used 33 vCPU-minutes."]}}